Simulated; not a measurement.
{"series": "Capture at the (-1/-2) level of P_N in wurtzite GaN, alone and with a neighbouring defect", "what_changes": "the neighbour", "about": "These values are gathered from the members' own records, and the series may have further members that aren't given here. A pair of members is compared in the methods that have both. The methods disagree on it if two put it in opposite orders, each by more than any stated margin, and it's otherwise too close to tell if one is within that margin. Signs are counted likewise. A percentage is null where the mean size is within the margin. Agreement between methods doesn't show that they're right.", "quantities": [{"quantity": "the level above the valence band, in eV", "methods_and_checks": ["DFT, in supercells of 120 to 224 sites, with the screened hybrid HSE06, r²SCAN with 1/ε∞ of exact exchange (DD-r²SCAN), the middle-range hybrid HISS and plain r²SCAN. Each has its own band edges and its own curves, along the line between the two charges' minima. A small v is a vacancy. HSE06's levels passed their lab check, missing 55 measured ones, mostly in Si, Ge and GaN, by 0.13 eV on average (10% of the gap), while HISS's and r²SCAN's failed it. HSE06's differences within a host missed by 0.14 eV, nearly their own mean size, its only three in oxides were about 0.4 eV too shallow, and no gate oxide or silicon nitride was checked."], "members": [{"member": "P_N–v_Ga", "note": "Its own record has further notes. The search for starts, in HSE06 or r²SCAN, met a state well under its own lowest P_N–v_Ga(-1), at this charge or another, in which the host had rearranged further or another defect had formed. That state wasn't taken as a start.", "HSE06": 2.4, "DD-r²SCAN": 2.43, "HISS": 2.58, "r²SCAN": 1.77}, {"member": "Li_Ga–P_N", "HSE06": 1.93, "DD-r²SCAN": 2.17, "HISS": 2.27, "r²SCAN": 1.5}], "agreement": {"margin": 0.03, "all methods": {"on_each_member's_sign": {"agree": 2, "disagree": 0}, "on_each_pair's_order": {"agree": 1, "disagree": 0}}, "DD-r²SCAN against HSE06": {"on_each_member's_sign": {"agree": 2, "disagree": 0}, "on_each_pair's_order": {"agree": 1, "disagree": 0}, "mean_difference": 0.135, "mean_absolute_difference_as_percent_of_the_mean_size": 6.2, "mean_absolute_difference_in_changes_between_members_as_percent_of_their_mean_size": 44.7}, "HISS against HSE06": {"on_each_member's_sign": {"agree": 2, "disagree": 0}, "on_each_pair's_order": {"agree": 1, "disagree": 0}, "mean_absolute_difference_as_percent_of_the_mean_size": 12.0, "mean_absolute_difference_in_changes_between_members_as_percent_of_their_mean_size": 34.0}, "r²SCAN against HSE06": {"on_each_member's_sign": {"agree": 2, "disagree": 0}, "on_each_pair's_order": {"agree": 1, "disagree": 0}, "mean_difference": -0.53, "mean_absolute_difference_as_percent_of_the_mean_size": 24.5, "mean_absolute_difference_in_changes_between_members_as_percent_of_their_mean_size": 42.6}}}, {"quantity": "the mean of the two charges' relaxation energies, in eV", "methods_and_checks": ["DFT, in supercells of 120 to 224 sites, with the screened hybrid HSE06, r²SCAN with 1/ε∞ of exact exchange (DD-r²SCAN), the middle-range hybrid HISS and plain r²SCAN. Each has its own band edges and its own curves, along the line between the two charges' minima. A small v is a vacancy. These missed their lab check: 20 in HSE06, mostly in GaN, were too large by 0.17 eV on average (53% of their mean), as an offset and not a factor, though changes within a host were good to 28%."], "members": [{"member": "P_N–v_Ga", "note": "Its own record has further notes.", "HSE06": 0.97, "DD-r²SCAN": 1.02, "HISS": 1.27, "r²SCAN": 0.76}, {"member": "Li_Ga–P_N", "HSE06": 0.5, "DD-r²SCAN": 0.52, "HISS": 0.59, "r²SCAN": 0.43}], "agreement": {"margin": 0.03, "all methods": {"on_each_member's_sign": {"agree": 2, "disagree": 0}, "on_each_pair's_order": {"agree": 1, "disagree": 0}}, "DD-r²SCAN against HSE06": {"on_each_member's_sign": {"agree": 2, "disagree": 0}, "on_each_pair's_order": {"agree": 1, "disagree": 0}, "mean_difference": 0.035, "mean_absolute_difference_as_percent_of_the_mean_size": 4.8, "mean_absolute_difference_in_changes_between_members_as_percent_of_their_mean_size": 6.4}, "HISS against HSE06": {"on_each_member's_sign": {"agree": 2, "disagree": 0}, "on_each_pair's_order": {"agree": 1, "disagree": 0}, "mean_difference": 0.195, "mean_absolute_difference_as_percent_of_the_mean_size": 26.5, "mean_absolute_difference_in_changes_between_members_as_percent_of_their_mean_size": 44.7}, "r²SCAN against HSE06": {"on_each_member's_sign": {"agree": 2, "disagree": 0}, "on_each_pair's_order": {"agree": 1, "disagree": 0}, "mean_difference": -0.14, "mean_absolute_difference_as_percent_of_the_mean_size": 19.0, "mean_absolute_difference_in_changes_between_members_as_percent_of_their_mean_size": 29.8}}}, {"quantity": "the classical barrier to capturing an electron, in eV, where the level is in the gap and the curves give one under 2.5", "methods_and_checks": ["DFT, in supercells of 120 to 224 sites, with the screened hybrid HSE06, r²SCAN with 1/ε∞ of exact exchange (DD-r²SCAN), the middle-range hybrid HISS and plain r²SCAN. Each has its own band edges and its own curves, along the line between the two charges' minima. A small v is a vacancy. These missed their lab check: half of 16 in HSE06 were 0.12 to 2.3 eV where the measured activation energy is under 0.09, so a high one doesn't show that the real capture is slow."], "members": [{"member": "P_N–v_Ga", "note": "Its own record has further notes.", "HSE06": 0.05, "DD-r²SCAN": 0.0, "HISS": 0.0, "r²SCAN": 0.04}, {"member": "Li_Ga–P_N", "r²SCAN": 0.09}]}, {"quantity": "the classical barrier to capturing a hole, in eV, where the level is in the gap and the curves give one under 2.5", "methods_and_checks": ["DFT, in supercells of 120 to 224 sites, with the screened hybrid HSE06, r²SCAN with 1/ε∞ of exact exchange (DD-r²SCAN), the middle-range hybrid HISS and plain r²SCAN. Each has its own band edges and its own curves, along the line between the two charges' minima. A small v is a vacancy. These missed their lab check: half of 16 in HSE06 were 0.12 to 2.3 eV where the measured activation energy is under 0.09, so a high one doesn't show that the real capture is slow."], "members": [{"member": "P_N–v_Ga", "note": "Its own record has further notes. HSE06's is not found, as the level stops moving."}, {"member": "Li_Ga–P_N", "note": "HSE06's, DD-r²SCAN's, HISS's and r²SCAN's rest on an extended curve."}]}]}